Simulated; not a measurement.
{"formula": "RbBiMnTe3", "space_group": "P2_1/m", "property": "magnetic ordering temperature, exchange couplings and magnons", "method": {"name": "r²SCAN linear response, with a classical Monte Carlo", "program": "The DFT code and UppASD 6.0.2"}, "notes": ["The spins are turned slightly, with all the electrons free to relax, and the energy is mapped on E = −Σ J e·e over pairs of unit vectors, so a positive J favours parallel spins.", "The magnons are from linear spin-wave theory without anisotropy.", "The Curie–Weiss temperature is much rougher than an ordering temperature, and can have the wrong sign where couplings compete.", "A coupling's neighbours are the number of such pairs that an atom of its first site has, on average.", "With the same couplings, quantum spins S would have mean-field and Curie–Weiss temperatures (S + 1)/S times as large as these classical ones.", "The values leave out spin–orbit coupling.", "The remaining notes are on the crystal's structure and ground state.", "Without spin–orbit coupling, the gap in r²SCAN+rVV10 of a compound of Pb, Bi or Po can be far wider than the real one, as it is in PbTe and Bi₂Te₃.", "With spin–orbit coupling a gap in r²SCAN+rVV10 is usually too narrow, so it needn't be nearer the real one than the gap without.", "r²SCAN+rVV10 can choose the wrong magnetic order, or give one to a crystal that really has none."], "caution": "Some of these results are doubtful; see the notes after them.", "structure": {"cell": {"a": 9.983, "b": 4.484, "c": 10.403, "beta": 107.25}, "sites": [["Rb", "2e", 0.2006, 0.25, 0.2405], ["Bi", "2e", 0.6687, 0.25, 0.1286], ["Mn", "2e", 0.0776, 0.25, 0.601], ["Te", "2e", 0.1118, 0.25, 0.8703], ["Te", "2e", 0.539, 0.25, 0.8313], ["Te", "2e", 0.7981, 0.25, 0.4693]], "relaxed_in": "r²SCAN+rVV10", "starting_structure": "a calculated one from the Alexandria database"}, "values": {"neel_temperature_K": null, "mean_field_temperature_K": 452, "curie_weiss_temperature_K": -694, "model_keeps_the_order": true, "magnon_bandwidth_meV": 35, "fastest_magnon_speed_km_per_s": 8.3, "slowest_magnon_speed_km_per_s": 1.5, "mean_spins_with_what_they_induce_μB": {"Mn": 4.85}, "chief_couplings": [{"pair": "Mn–Mn", "distance_Å": 3.15, "neighbours": 2, "spins": "opposed", "J_meV": -74.0}, {"pair": "Mn–Mn", "distance_Å": 4.48, "neighbours": 2, "spins": "parallel", "J_meV": -15.7}, {"pair": "Mn–Mn", "distance_Å": 7.08, "neighbours": 2, "spins": "opposed", "J_meV": -0.03}, {"pair": "Mn–Mn", "distance_Å": 9.16, "neighbours": 2, "spins": "opposed", "J_meV": -0.03}, {"pair": "Mn–Mn", "distance_Å": 10.18, "neighbours": 2, "spins": "parallel", "J_meV": 0.06}]}, "ground_state": {"method": "r²SCAN+rVV10", "program": "dft", "energy_above_hull_meV_per_atom": 10, "magnetic_order": "antiferromagnetic"}, "notes_on_the_results": {"notes": ["In this calculation it is an insulator.", "All of one atom's couplings add up to: Mn +117 meV. In such a sum each counts as positive where it favours this order. The model fades them out between 7 and 14 Å, and each sum is of the faded ones, though the chief couplings are given whole. In the model, parallel spins lie 148 meV per spin above this order, with the structure held.", "In the model this order is stable against every small turn, so no spiral, canting or other order lies lower.", "In a classical Monte Carlo (UppASD) it orders at 14 K, against 452 K in mean field. Its couplings of over a twentieth of the strongest join the spins only into chains. The Monte Carlo's figure then rests on what little holds the order together, and on the shape of the sample that was simulated, so it isn't given as a value. Whether and where the real crystal orders would also depend on quantum fluctuations and on the anisotropy, which is left out.", "The response is on a k-mesh of 30 points, with a smearing of 0.05 eV.", "For Cr, Mn, Fe and Ni, r²SCAN's couplings are usually too strong (judging by Alaei et al., arXiv:2504.15764). Classical spins order too low, which partly hides that in the temperature.", "The remaining notes are on the crystal's structure and ground state.", "The ground state's band edges weren't searched for again with spin–orbit coupling, so its gap with that may be too wide."]}, "run_times": {"this_property": ["r²SCAN single point (24 atoms, 18 k-points, spin-polarised, light settings): 8 s on 16 vCPUs (Intel Xeon).", "r²SCAN single point with exchange couplings (24 atoms, 30 k-points, spin-polarised): 8.3 min on 16 vCPUs (Intel Xeon).", "UppASD, classical Heisenberg Monte Carlo temperature scan with the model's ground state and spin waves (4 spins and 116 couplings per cell, supercells of some thousands of spins): 2.1 min on 2 vCPUs (AMD EPYC).", "Together these used 2.3 vCPU-hours."]}}